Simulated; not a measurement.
{"conductor": "CoSi2 (fluorite)", "space_group": "Fm-3m (225)", "shape": "a free-standing wire along [110]", "atoms_in_the_bare_cut's_repeat": "Co2Si3", "nominal_diameter_nm_at_r²SCAN's_lattice": 0.46, "series": ["The wires of CoSi2 (fluorite) along [110]"], "about": "The ballistic conductance counts the channels that are open along the current, with the atoms at rest. It's the most that this perfect periodic structure could pass, with ideal contacts, and isn't a resistivity: a real line conducts far less once it's longer than a mean free path, and roughness can scatter its surface's states most.", "method": "Plane-wave PAW DFT in VASP, in r²SCAN, PBEsol and RPBE, at 450 eV, with the datasets Si and Co, about 11 Å of vacuum and no dipole correction. The structure is r²SCAN's, and in PBEsol and RPBE it's scaled evenly to that method's own bulk volume, without being relaxed again. The self-consistent run, which gives the work function, has a Gaussian smearing of 0.06 eV, and k-points that span 60 Å or more. In its fixed potential we took the bands and their slopes at 69 k-points in r²SCAN, on a mesh that is 5 times as fine near the Fermi level. Our own script then continued each level linearly across its cell of that mesh, found the chemical potential at 300 K, and averaged the number of open channels over the electrons' energies. The bulk's values are calculated likewise, along the same direction. The nominal diameter and cross-section are those of a cylinder that holds the conductor's atoms at the bulk's mean volume for an atom. The excess energy is at 0 K, over as much of the bulk crystal as its atoms make, with the rest as Co metal. That is a lower bound, as the conductor may form a richer compound before it can stand beside that element. 1 fΩ m² is 10⁻¹⁵ Ω m², and one quantum is 77.5 µS.", "structure_found_by": "Of the round cuts of about this diameter through the crystal, we took the one that breaks the fewest bonds for its girth and keeps near the formula, by a count of bonds and not by DFT. It keeps r²SCAN's bulk lattice along its axis, in the shortest repeat. PBEsol relaxed all its atoms, both as cut and from a shaken start with no symmetry. The shaken one ended no lower, to within 4 meV, so r²SCAN then relaxed the other. Longer repeats and other packings weren't searched, so it needn't be the lowest form, and a real wire might reconstruct or break up. r²SCAN's relaxation has 0.1 eV of smearing, and k-points that span 40 Å or more. With those it also tried a start with parallel moments and one with mixed signs. The cell is 0.091 eV lower with moments, so it was relaxed again with them, and the other methods start from those. Each method's final run also started from larger moments, whose state is taken, with no further relaxation, if it's over 3 meV lower. r²SCAN was also searched again with its final run's settings, from parallel and mixed moments, and the lowest settled state is taken if it's over 3 meV lower, in that method alone and with no further relaxation. Another magnetic order may be lower still.", "tests": "Our sums gave free electrons' exact conductance within 1% in one, two and three dimensions, but they can miscount at a node or a small gap, usually upwards, unless the mesh there is very fine. Several metals' bulk conductances are within about 1% of those that a second code, our DFT code, gave by another method, and CoSi's and CuAl2's within 3%. A finer mesh moved most tested bulks' by at most about 1%. In six wires, of Cu, Ru, Mo, NiAl, CoSi and NbAs, a cutoff of 600 eV, 5 Å more vacuum or denser k-points in the self-consistent run moved r²SCAN's conductance by at most 1.3%, its excess energy by 0.2% and its work function by 0.09 eV (2%). Two other settings matter more. ", "lab_check": "The conductance hasn't been checked against measurements. The work functions missed our check, on 24 clean faces of ten elements, in films of 1.5 nm or more, against Derry, Kern and Worth's recommended values (as arXiv:1902.07811 quotes them). On average r²SCAN's were 0.28 eV (5.9%) off, PBEsol's 0.20 eV (4.2%) and RPBE's 0.41 eV (8.7%), mostly too low, where our mark was 5%. Their changes between faces were 38 to 43% off, against a mark of 35%, though about 89% had the right sign.", "doubts": ["Some of these results are doubtful; see the notes after them."], "results": {"r²SCAN": {"ballistic_conductance_along": {"[110]": {"in_quanta_of_2e2_over_h": 3.09, "per_area_of_the_cross_section_per_fOhm_m2": 1.44, "the_bulk's_per_fOhm_m2": 0.799, "over_the_bulk's": 1.8, "quanta_with_the_chemical_potential_shifted_by_eV": {"-0.2": 3.45, "-0.1": 3.48, "+0.1": 2.96, "+0.2": 3.01}, "percent_in_the_up_spin": 40, "conductivity_over_the_bulk's_if_all_states_had_one_lifetime": 1.56}}, "density_of_states_at_the_chemical_potential_per_eV_and_atom_of_the_conductor": 0.601, "the_bulk's_density_of_states": 0.32, "work_function_eV": 4.37, "excess_energy_eV_per_atom": 1.499, "excess_energy_per_nominal_surface_J_m2": 2.21, "moments_in_the_atoms'_spheres_muB": {"least": -0.77, "most": 1.16, "sum": 0.32}}, "PBEsol": {"lengths_scaled_by": 0.9999, "ballistic_conductance_along": {"[110]": {"in_quanta_of_2e2_over_h": 2.97, "per_area_of_the_cross_section_per_fOhm_m2": 1.38, "the_bulk's_per_fOhm_m2": 0.804, "over_the_bulk's": 1.72, "quanta_with_the_chemical_potential_shifted_by_eV": {"-0.2": 3.89, "-0.1": 3.95, "+0.1": 1.4, "+0.2": 2.53}, "percent_in_the_up_spin": 41, "conductivity_over_the_bulk's_if_all_states_had_one_lifetime": 1.22}}, "density_of_states_at_the_chemical_potential_per_eV_and_atom_of_the_conductor": 0.794, "the_bulk's_density_of_states": 0.337, "work_function_eV": 4.51, "excess_energy_eV_per_atom": 1.561, "excess_energy_per_nominal_surface_J_m2": 2.3, "moments_in_the_atoms'_spheres_muB": {"least": 0.0, "most": 0.08, "sum": 0.1}}, "RPBE": {"lengths_scaled_by": 1.0134, "ballistic_conductance_along": {"[110]": {"in_quanta_of_2e2_over_h": 2.55, "per_area_of_the_cross_section_per_fOhm_m2": 1.16, "the_bulk's_per_fOhm_m2": 0.783, "over_the_bulk's": 1.48, "quanta_with_the_chemical_potential_shifted_by_eV": {"-0.2": 3.75, "-0.1": 3.54, "+0.1": 2.0, "+0.2": 2.52}, "percent_in_the_up_spin": 23, "conductivity_over_the_bulk's_if_all_states_had_one_lifetime": 1.19}}, "density_of_states_at_the_chemical_potential_per_eV_and_atom_of_the_conductor": 0.542, "the_bulk's_density_of_states": 0.354, "work_function_eV": 4.36, "excess_energy_eV_per_atom": 1.22, "excess_energy_per_nominal_surface_J_m2": 1.75, "moments_in_the_atoms'_spheres_muB": {"least": -0.09, "most": 0.33, "sum": 0.23}}}, "agreement_on_the_conductance_per_area": {"[110]": {"range_across_methods_as_percent_of_their_mean": 21, "it_is": "above the bulk's in every method"}}, "inside_the_wire": {"about": "In r²SCAN. The shares of the conductance along [110] weigh each state by its projections on the atoms' spheres, which favour d orbitals.", "a_bond_joins_atoms_of_the_ideal_cut_within_A": 2.76, "percent_of_the_bulk's_bonds_lost": 52, "mean_change_in_a_bond's_length_percent": -5.4, "widest_distance_across_between_nuclei_A": 4.2, "percent_of_atoms_that_lost_a_bond": 100, "percent_of_the_conductance_on_those": 100}, "structure_in_r²SCAN": {"repeat_A": [[3.757, 0.0, 0.0]], "currents'_directions": {"[110]": [1.0, 0.0, 0.0]}, "atoms_A": [["Si", 1.878, 3.851, 7.382], ["Co", 0.0, 2.781, 6.757], ["Si", 0.0, 4.983, 6.331], ["Co", 1.878, 5.985, 6.823], ["Si", 1.878, 1.775, 6.264]], "their_moments_muB": [-0.04, -0.77, -0.03, 1.17, 0.03]}, "notes_on_the_results": {"doubts": ["It has moments in r²SCAN, unlike the bulk in these runs. r²SCAN tends to overestimate a metal's moments, so they may be too large or spurious.", "The methods differ by over half on the largest moment, which is part of their spread.", "In r²SCAN a start from larger moments didn't settle or gave no result.", "In PBEsol the conductance changes by over half within 0.1 eV of the chemical potential, so a small error in the levels would move it much."]}, "run_times": ["r²SCAN relaxation of a bulk crystal, in VASP, 4 runs (2 to 3 atoms): 20 to 175 s each on 16 vCPUs (AMD EPYC).", "r²SCAN bands of a bulk crystal, in VASP (3 atoms): 301 s on 32 vCPUs (AMD EPYC).", "PBEsol relaxation of a bulk crystal, in VASP, 4 runs (2 to 3 atoms): 12 to 57 s each on 16 vCPUs (AMD EPYC).", "PBEsol bands of a bulk crystal, in VASP (3 atoms): 138 s on 32 vCPUs (AMD EPYC).", "RPBE relaxation of a bulk crystal, in VASP, 4 runs (2 to 3 atoms): 9 to 58 s each on 16 vCPUs (AMD EPYC).", "RPBE bands of a bulk crystal, in VASP (3 atoms): 169 s on 32 vCPUs (AMD EPYC).", "PBEsol relaxation of a wire, in VASP, 2 runs (5 atoms): 75 to 86 s each on 16 vCPUs (AMD EPYC).", "r²SCAN relaxation of a wire, in VASP, 2 runs (5 atoms): 114 to 348 s each on 16 vCPUs (AMD EPYC).", "r²SCAN single point of a wire, in VASP, 5 runs (5 atoms): 88 to 1,124 s each on 16 vCPUs (AMD EPYC, Intel Xeon).", "r²SCAN bands of a wire, in VASP (5 atoms): 706 s on 16 vCPUs (Intel Xeon).", "r²SCAN single point of a bulk crystal, in VASP, 2 runs (2 to 3 atoms): 71 to 202 s each on 16 vCPUs (AMD EPYC).", "PBEsol bands of a wire, in VASP (5 atoms): 1,522 s on 16 vCPUs (Intel Xeon).", "PBEsol single point of a wire, in VASP (5 atoms): 65 s on 16 vCPUs (AMD EPYC).", "PBEsol single point of a bulk crystal, in VASP, 2 runs (2 to 3 atoms): 37 to 54 s each on 16 vCPUs (AMD EPYC).", "RPBE bands of a wire, in VASP (5 atoms): 362 s on 16 vCPUs (AMD EPYC).", "RPBE single point of a wire, in VASP (5 atoms): 63 s on 16 vCPUs (AMD EPYC).", "RPBE single point of a bulk crystal, in VASP, 2 runs (2 to 3 atoms): 41 to 56 s each on 16 vCPUs (AMD EPYC)."]}